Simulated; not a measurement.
{"formula": "Mg2MnTi3S8", "space_group": "R-3m", "property": "magnetic moments under pressure", "method": {"name": "r²SCAN, from cells of slightly less and more volume with the shape and atoms relaxed, at 0 K", "program": "dft", "known_error": "In our tests of r²SCAN on three strongly magnetic metals, the net moment's fall with pressure was within 12% of the measured one in two of them, but three times too small in YFe₂, and in 29 crystals whose d ln m/d ln V was 1 or more, another meta-GGA found no magnetic order in half, and typically differed by a factor of two in the rest."}, "notes": ["The remaining notes are on the crystal's structure and ground state.", "Without a U, r²SCAN can turn an insulating sulfide or selenide with moments into a metal, as r²SCAN did GaV₄S₈ in our tests, though most such metals had no gap in HSE06 either.", "r²SCAN can give a metal moments that are too large, or that the real one lacks, and can choose the wrong order."], "caution": "The crystal's structure or ground state is in some doubt; see the notes after the results.", "structure": {"cell": {"a": 7.261, "c": 18.287}, "sites": [["Mg", "6c", 0, 0, 0.3757], ["Mn", "3a", 0, 0, 0], ["Ti", "9d", 0.5, 0, 0.5], ["S", "6c", 0, 0, 0.2418], ["S", "18h", 0.1546, 0.8454, 0.0894]], "relaxed_in": "r²SCAN", "starting_structure": "a calculated one from the Alexandria database"}, "values": {"log_moment_slope_with_log_volume": 0.12, "hydrostatic_bulk_modulus_GPa": 79.8}, "ground_state": {"method": "r²SCAN", "program": "dft", "energy_above_hull_meV_per_atom": 67, "magnetic_order": "ferromagnetic", "kind_of_order_is_decided_in_this_method": false}, "notes_on_the_results": {"notes": ["With 2% less and more volume (steps of 0.02 in ln V), and the shape and atoms relaxed, in the same magnetic order, the pressure changes by +1.66 and −1.53 GPa, which is a bulk modulus of 79.8 GPa. Each 1% of volume changes a by 0.35% and c by 0.30%.", "The integral of the spin density's size, which is 0.52 μB per atom, changes by −0.24% when squeezed and by +0.25% when stretched, so d ln m/d ln V is 0.12. The net moment doesn't change.", "The remaining notes are on the crystal's structure and ground state.", "The magnetic order is undecided, since the lowest states are too close to rank with confidence."]}, "run_times": {"this_property": ["r²SCAN relaxation in a fixed cell, 5 runs (14 atoms, 7×7×7 k-mesh, spin-polarised): from 16 s (1 step) to 33 s (4 steps) on 16 vCPUs (AMD EPYC), summing to 2.0 min."]}}